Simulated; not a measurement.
{"formula": "RbBe2VF8", "space_group": "R-3", "property": "band gap", "method": {"name": "HSE06, without phonons or spin–orbit coupling", "program": "dft", "known_error": "In our tests on 44 magnetic insulators of 3d metals, HSE06 missed the measured gap, mostly an edge of absorption, by 0.7 eV on average, and was usually too wide."}, "notes": ["Excitations within a partly filled d shell can absorb light far below this gap.", "Coordinates of k are in the reciprocal axes of the conventional cell.", "The remaining notes are on the crystal's structure and ground state.", "r²SCAN+U can choose the wrong magnetic order, or give one to a crystal that really has none."], "caution": "The crystal's structure or ground state is in some doubt; see the notes after the results.", "values": {"band_gap_eV": 3.82, "gap_type": "direct", "valence_top_at": "zone-boundary point k = (0, 0.5, 1)", "conduction_bottom_at": "zone-boundary point k = (0, 0.5, 1)", "least_direct_gap_eV": 3.82, "sizes_of_the_largest_moments_within_atomic_spheres_μB": {"V": 1.56}}, "structure": {"cell": {"a": 4.819, "c": 24.337}, "sites": [["Rb", "3a", 0, 0, 0], ["Be", "6c", 0, 0, 0.2374], ["V", "3b", 0, 0, 0.5], ["F", "6c", 0, 0, 0.2982], ["F", "18f", 0.0136, 0.3807, 0.8804]], "relaxed_in": "r²SCAN+U (U = 1 eV on V)", "starting_structure": "a calculated one from the Alexandria database"}, "ground_state": {"method": "r²SCAN+U", "program": "dft", "energy_above_hull_meV_per_atom": 8, "band_gap_eV": 1.96, "magnetic_order": "ferromagnetic", "kind_of_order_is_decided_in_this_method": false}, "notes_on_the_results": {"notes": ["Both edges belong to the majority spin.", "The valence bands are as high at the zone-boundary point k = (0.5, 0, 0.5), to within 0.01 eV.", "The conduction bands are as low at a point near k = (0.66, −0.33, 0.04), to within 0.01 eV.", "The remaining notes are on the crystal's structure and ground state.", "The magnetic order is undecided, since the lowest states are too close to rank with confidence."]}, "run_times": {"this_property": ["HSE06 single point with band energies (12 atoms, 49 k-points, bands at 4 k-points, spin-polarised): 31 s on 16 vCPUs (Intel Xeon)."]}}